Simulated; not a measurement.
{"fragment": "Al(CH2CHCH2)(CH3)2", "formula": "AlC5H11", "face": "CoAl(110)", "about": "Part of a network of reactions for the thermal atomic layer deposition of CoAl on itself. The slab was cut from the crystal at rev-vdW-DF2's lattice (a = 2.839 Å), and is 6.2 Å thick, with its lowest 50% of atoms held and Al and Co outermost. It's the face that NiAl and RhAl have lowest in rev-vdW-DF2, and its surface energy is 5% above that of CoAl's own lowest, (210), at the middle of the film's range of chemical potentials. In rev-vdW-DF2's tests of this slab with Cl, CO and an adatom, a finer k-mesh than the energies' moved an energy of adsorption by up to 0.02 eV (0.8%), a wider cell (where the site was the same) by 0.006 eV (0.3%), and more held layers by 0.04 eV (1.9%), where the percentages are of those energies' mean size. The clean slab has no moment in rev-vdW-DF2, but r²SCAN+rVV10 has a magnetic state that is 41 meV an atom lower, which isn't used.", "method": "Plane-wave PAW DFT. rev-vdW-DF2 made the structures and vibrations, from starts that learned potentials proposed, and r²SCAN+rVV10, optB88-vdW and RPBE are single points on those structures. optB88-vdW is close kin to rev-vdW-DF2, so their agreement shows little, and RPBE has no dispersion, so it binds large fragments too weakly. A star marks what is adsorbed. Each fragment is alone in its cell on a clean face, where a film that grows is crowded and rough. Energies are electronic, with no zero-point energy unless they say so. The slab is Al32Co32, with its lowest 32 atoms held, in a cell of 0.91 nm² by 25 Å, with a dipole correction. Its k-mesh is 2×2 shifted for structures and 3×3 shifted for energies, which are extrapolated from a Gaussian smearing of 0.2 eV. Each energy had a search for lower electronic states. rev-vdW-DF2's also tested for a magnet, and the other methods have spin only where it found one. Free molecules and solids were relaxed in rev-vdW-DF2 too, in cells and meshes of their own, and each method has one cutoff for them and the slab. Atoms count as bonded within 1.22 times the sum of their covalent radii plus 0.1 Å, and hollows of different stacking aren't told apart. Wavenumbers are with the slab held still, so by the reduced mass the stretch of a bond to one of its atoms is too low, by up to about half where that atom is much the lighter.", "search": "The learned potential PET-MAD relaxed 112 starts, which were made by docking it at random sites. It then tried 96 changes to the lowest. Another learned potential relaxed 144 more starts. DFT relaxed 6 of the proposed structures.", "known_errors": ["Against 9 binding energies of H, O and small molecules on Ru, Rh and Ir, derived from measurements, the mean absolute error was 0.33 eV (29% of the mean size) in rev-vdW-DF2, 0.49 (43%) in r²SCAN+rVV10, 0.33 (29%) in optB88-vdW and 0.29 (25%) in RPBE. In rev-vdW-DF2, all of them were too strong. RPBE's error is mostly that of NH₃ and two alkanes, which it binds too weakly or not at all. In rev-vdW-DF2, 7 differences between them of over 0.2 eV (0.61 on average) were 25% off, and 100% had the right sign. So rev-vdW-DF2 missed our pass mark (0.2 eV and 25%, with differences under 50% off and 85% right in sign). Trends between faces are barely tested. No measured case had a halogen, a precursor or a large ligand, or was on Mo or a compound.", "In all 26 whole reactions that were checked against tabulated enthalpies (of metal halides, carbonyls and RuO₄), all four methods put the way from the gaseous precursor to the film too far uphill, by a mean 1.6 to 1.9 eV a molecule (47% to 57% of the mean size). Their spread doesn't show this error, and how it's shared among the steps is unknown.", "A random 75 early fragments were searched again, about three times as hard and from another seed. In rev-vdW-DF2 that found a state over 0.1 eV lower (3% of a mean formation energy) in 6 of them, by at most 0.8 eV. The larger ones among them had had about 50 to 65 starts on PET-MAD, where later ones have 112."], "first_starts_that_became_something_else_on_PET-MAD": {"Al(CH2CHCH2)(CH3)* + CH3*": 36, "Al(CH3)2* + CH2CHCH2*": 10, "Al(CH3)* + CH2CHCH2* + CH3*": 2, "Al(CH2CHCH)(CH3)2* + H*": 1, "others": 1}, "adsorption_energy_eV": {"reaction": "Al(CH2CHCH2)(CH3)2(g) → Al(CH2CHCH2)(CH3)2*", "rev-vdW-DF2": -2.7, "r²SCAN+rVV10": -2.95, "optB88-vdW": -2.57, "RPBE": -1.25, "range": "1.70 eV, 72% of their mean size (0.38 eV without RPBE)", "signs": "agree"}, "formation_energy_eV": {"reaction": "Al(solid) + 5 CH4(g) → Al(CH2CHCH2)(CH3)2* + 4.5 H2(g)", "rev-vdW-DF2": 1.9, "r²SCAN+rVV10": 2.09, "optB88-vdW": 1.82, "RPBE": 3.78, "range": "1.96 eV, 82% of their mean size (0.27 eV without RPBE)", "signs": "agree"}, "desorption": {"about": "Whole, by detailed balance with an ideal gas, assuming that every collision sticks with no barrier, on 15 sites a nm². It may react sooner. The adsorbate's atoms vibrate harmonically on a rigid slab, with imaginary modes and those under 50 cm⁻¹ raised to that, which understates the entropy of what is loosely bound.", "°C": [200, 300, 400], "rev-vdW-DF2_zero_point_change_on_adsorbing_eV": -0.0, "free_energy_of_adsorption_at_10_Pa_eV": {"rev-vdW-DF2": [-1.31, -1.02, -0.74], "r²SCAN+rVV10": [-1.56, -1.27, -0.99], "optB88-vdW": [-1.18, -0.89, -0.61], "RPBE": [0.14, 0.43, 0.71]}, "log10_rate_constant_per_s": {"rev-vdW-DF2": [-10.0, -5.1, -1.7], "r²SCAN+rVV10": [-12.7, -7.3, -3.5], "optB88-vdW": [-8.7, -4.0, -0.7], "RPBE": [5.4, 7.6, 9.2], "range": [18.1, 14.9, 12.7], "range_without_RPBE": [4.0, 3.3, 2.8]}}, "in_rev-vdW-DF2": {"bonded": "Al to 2 Al and 2 Co; C to 1 Co (×3)", "bonds_to_the_slab_Å": {"Al1–Co(s)": [2.39, 2.88], "Al1–Al(s)": [2.97, 2.98], "C2–Co(s)": [2.07], "C5–Co(s)": [2.11], "C7–Co(s)": [2.06]}, "own_bonds_Å": {"C2–C5": 1.48, "C5–C7": 1.43, "Al1–C10": 2.0, "Al1–C14": 1.99}, "bader_charge_e": -0.03, "bader_charges_e": {"Al1": 2.04, "C2": -0.24, "C5": -0.17, "C7": -0.21, "C10": -0.7, "C14": -0.7}, "work_function_eV": {"clean": 5.0, "with_it": 4.66}, "d_band_centre_of_the_bonded_atoms_when_clean_eV": -0.72, "largest_move_of_a_slab_atom_Å": 0.25, "wavenumbers_cm-1": "43 53 88 101 107 121 128 138 151 158 170 241 315 377 430 488 544 558 600 621 633 661 703 750 893 900 939 1003 1072 1155 1166 1173 1201 1341 1385 1387 1393 1396 1405 1432 2871 2902 2903 2943 2960 2963 2973 2974 2983 2985 3052", "poses_and_their_eV_above_it_on_the_structures_mesh": [["Al to 2 Al and 2 Co; C to 1 Co (×3)", 0.0], ["Al to 1 Al and 2 Co; C to 1 Co (×3); C to 1 Al and 1 Co", 0.43], ["Al to 1 Al and 2 Co; C to 1 Co; C to 1 Al and 2 Co; H to 1 Co (×2); C to 2 Co", 0.45]], "structure_Å": "Al1 0.00 0.00 2.06; C2 1.67 2.12 2.00; H3 0.81 2.00 2.69; H4 2.51 1.52 2.39; C5 2.01 3.55 1.90; H6 1.22 4.25 2.22; C7 3.36 4.04 1.96; H8 3.52 5.05 2.34; H9 4.13 3.34 2.32; C10 -1.41 0.87 3.19; H11 -1.01 1.10 4.19; H12 -2.23 0.14 3.32; H13 -1.87 1.78 2.78; C14 1.35 -0.96 3.18; H15 2.33 -1.14 2.72; H16 1.51 -0.41 4.12; H17 0.94 -1.95 3.43; Al(s) -1.31 1.65 -0.04; Al(s) 1.98 -0.69 -0.05; Co(s) 1.18 1.67 0.04; Co(s) -0.49 -0.68 -0.18; Co(s) 2.79 3.97 -0.02"}, "doubts": ["Some of these results are doubtful; see the notes after them."], "notes_on_the_results": {"doubts": ["It is 0.43 eV higher in rev-vdW-DF2 in the lowest pose found with no bond past the usual limit.", "In DFT 1 of its 6 starts didn't stay whole, and the lowest of those became Al(CH2CHCH2)(CH3)* + CH3*, so this minimum may be a high and short-lived one, whose energy is no guide to how strongly the face binds it."]}, "run_times": ["a search for a fragment's poses with the learned potential PET-MAD (81 atoms): 1,116 s on 16 vCPUs (Intel Xeon).", "relaxations with a learned potential, and not DFT (81 atoms): 45 s on one shared H100.", "rev-vdW-DF2 relaxation of a slab, 7 runs (64 to 81 atoms): 17 to 266 s each on 16 vCPUs (AMD EPYC).", "rev-vdW-DF2 single point on a slab, with a search for lower electronic states, 3 runs (64 to 81 atoms): 11 to 303 s each on 16 vCPUs (AMD EPYC).", "r²SCAN+rVV10 single point on a slab, with a search for lower electronic states, 2 runs (64 to 81 atoms): 66 to 93 s each on 16 vCPUs (AMD EPYC).", "optB88-vdW single point on a slab, with a search for lower electronic states, 2 runs (64 to 81 atoms): 23 to 41 s each on 16 vCPUs (AMD EPYC, Intel Xeon).", "RPBE single point on a slab, with a search for lower electronic states, 2 runs (64 to 81 atoms): 18 to 48 s each on 16 vCPUs (AMD EPYC, Intel Xeon).", "rev-vdW-DF2 force constants of an adsorbate by finite differences in the DFT code, 3 runs (81 atoms): 356 to 697 s each on 16 vCPUs (AMD EPYC, Intel Xeon)."]}